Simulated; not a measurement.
{"formula": "SrFeO2", "space_group": "P4/mmm", "property": "lattice thermal conductivity", "of": {"temperature_K": 600}, "method": {"name": "the phonons' Boltzmann equation with three-phonon, four-phonon and isotope scattering but none by spins, and wave-like tunnelling between branches, on forces from r²SCAN+U", "program": "The DFT code, phono3py 4.13 and FourPhonon 1.3, with our own scripts for the force constants", "known_error": "In our test of r²SCAN near 300 K on 7 crystals with such strongly damped phonons, it was typically a factor of 1.4 from the measured value, and mostly too low. None of those was a metal or a magnet, or held hydrogen."}, "notes": ["The conductivity is a mean over directions, for the perfect lattice as it is at 0 K, whether or not that survives to this temperature.", "The force constants were fitted to the forces in 70 randomly displaced supercells, with Born charges found by perturbation theory with PBEsol+U, on the crystal as relaxed in that, with a U of 3.5 eV on Fe.", "The forces are those of the antiferromagnetic state that was calculated, at 0 K. Heat that the spins carry is left out, and so is their scattering of phonons. That scattering would lower the lattice's part, above all where the spins are disordered. In our test at 300 K, MnF₂, MnO and MnTe, and NiO and Fe₂O₃ with a U, came out at 0.7 to 1.4 times their measured conductivities, but Cr₂O₃ at 3.4 times.", "The strongest bonds set the cubic forces' share, which says little of a loosely held atom.", "The carriers' medians are weighted by the heat that each mode carries, and that of the free path needn't be the product of the other two. These medians follow whichever modes still carry the heat, so more scattering can raise them.", "Branches are counted from the lowest at each wavevector.", "The phonons' mesh has 3,825 wavevectors, and a listed mode's share of the heat is that of all its equivalent wavevectors together. The modes nearest Γ also stand for the longer waves that the mesh misses, so their shares, and those of the lowest frequencies, depend on the mesh. The four-phonon rates are sampled at random, so the lifetime and share of a mode that is scattered mostly that way can be far off.", "Tunnelling between branches is in the conductivity, and is left out of the shares of the heat and of the medians.", "The grains' walls are taken to scatter every phonon. The values by axis within one grain have the bulk crystal's tunnelling.", "The heat capacity and the diffusivity too are the vibrations' alone.", "Wavevectors q are in the reciprocal axes of the conventional cell.", "The remaining notes are on the crystal's structure and ground state.", "In our tests on oxides, the gap in r²SCAN with a U missed measured ones by 0.5 eV on average, and was about as often too wide as too narrow.", "r²SCAN+U can choose the wrong magnetic order, or give one to a crystal that really has none."], "caution": "Some of these results are doubtful; see the notes after them.", "structure": {"cell": {"a": 4.006, "c": 3.456}, "sites": [["Sr", "1a", 0, 0, 0], ["Fe", "1d", 0.5, 0.5, 0.5], ["O", "2e", 0, 0.5, 0.5]], "relaxed_in": "r²SCAN+U (U = 2.5 eV on Fe)", "starting_structure": "a measured one from the Crystallography Open Database"}, "values": {"conductivity_W_per_m_K": 3.7, "conductivity_by_axis_W_per_m_K": {"a": 4.3, "b": 4.3, "c": 2.3}, "isotopically_pure_conductivity_W_per_m_K": 3.7, "conductivity_in_100_nm_grains_W_per_m_K": 3.1, "conductivity_by_axis_within_one_100_nm_grain_W_per_m_K": {"a": 3.6, "b": 3.6, "c": 2.1}, "frequency_below_which_heat_is_carried_in_100_nm_grains_cm-1": {"50%": 124, "90%": 391}, "percent_of_heat_by_the_lowest_three_branches_in_100_nm_grains": 56, "lattice_thermal_diffusivity_mm2_per_s": 1.3, "isochoric_heat_capacity_MJ_per_m3_K": 2.86, "heat_carriers": {"median_free_path_nm": 3.8, "median_speed_km_per_s": 3.3, "median_lifetime_ps": 1.5, "percent_of_heat_capacity_that_carries_half_the_heat": 3.8}, "frequency_below_which_heat_is_carried_cm-1": {"50%": 108, "90%": 360}, "percent_of_heat_by_frequency_cm-1": {"0 to 50": 21, "50 to 100": 25, "100 to 150": 16, "150 to 200": 11, "200 to 250": 10, "250 to 300": 4, "300 to 350": 2, "350 to 400": 2, "400 to 450": 3, "over 450": 4}, "percent_of_heat_by_branch": {"1": 15, "2": 26, "3": 22, "4": 3, "5": 6, "6": 8, "7 to 12": 20}, "modes_that_carry_the_most_heat": [{"branch": 2, "at": "q = (1/15, 0, 0)", "equivalent_wavevectors": 4, "frequency_cm-1": 27, "speed_km_per_s": 4.7, "lifetime_ps": 76, "percent_of_heat": 7.4}, {"branch": 3, "at": "q = (1/15, 1/15, 0)", "equivalent_wavevectors": 4, "frequency_cm-1": 60, "speed_km_per_s": 7.3, "lifetime_ps": 10, "percent_of_heat": 2.0}, {"branch": 3, "at": "q = (1/15, 0, 0)", "equivalent_wavevectors": 4, "frequency_cm-1": 38, "speed_km_per_s": 6.7, "lifetime_ps": 10, "percent_of_heat": 2.0}, {"branch": 2, "at": "q = (1/15, 0, 1/17)", "equivalent_wavevectors": 8, "frequency_cm-1": 32, "speed_km_per_s": 4.2, "lifetime_ps": 14, "percent_of_heat": 1.9}, {"branch": 3, "at": "q = (1/15, 0, 1/17)", "equivalent_wavevectors": 8, "frequency_cm-1": 45, "speed_km_per_s": 5.8, "lifetime_ps": 6.3, "percent_of_heat": 1.6}, {"branch": 3, "at": "q = (2/15, 1/15, 1/17)", "equivalent_wavevectors": 16, "frequency_cm-1": 91, "speed_km_per_s": 6.3, "lifetime_ps": 3.5, "percent_of_heat": 1.6}, {"branch": 3, "at": "q = (1/15, 1/15, 1/17)", "equivalent_wavevectors": 8, "frequency_cm-1": 63, "speed_km_per_s": 6.8, "lifetime_ps": 4.8, "percent_of_heat": 1.5}, {"branch": 3, "at": "q = (2/15, 1/15, 0)", "equivalent_wavevectors": 8, "frequency_cm-1": 89, "speed_km_per_s": 6.6, "lifetime_ps": 5.0, "percent_of_heat": 1.3}], "heat_capacity_weighted_anharmonic_linewidth_percent_of_frequency": 6.8, "cubic_forces_at_classical_thermal_displacements_percent_of_harmonic": 23, "four_phonon_percent_of_heat_carrying_phonons_scattering": 15, "tunnelling_percent_of_conductivity": 10}, "ground_state": {"method": "r²SCAN+U", "program": "dft", "energy_above_hull_meV_per_atom": 26, "magnetic_order": "antiferromagnetic"}, "notes_on_the_results": {"notes": ["The conductivity would be 18% higher without four-phonon scattering, and unchanged in the relaxation-time approximation.", "Our own correction for the longest sound waves, which phono3py's mesh samples poorly, gives 8% of the conductivity.", "Tunnelling isn't calculated again for the mean values without four-phonon scattering, with one isotope of each element and in grains, but is held at 0.38 W/(m K).", "By the fitted force constants, the lowest optical mode at Γ is 103 cm⁻¹, moving the atoms mostly along c, with 100% of its kinetic energy on O; and the lowest mode of the waves that double the cell, at R, is 91 cm⁻¹, with 51% of its kinetic energy on Sr and 45% on Fe.", "At 600 K its phonons are strongly damped. Heat then also shifts their frequencies, which is left out, and can change the value by a third or more.", "A separate calculation of its harmonic spectrum, by frozen waves, found no imaginary mode at its own wavevectors.", "The remaining notes are on the crystal's structure and ground state.", "The lowest calculated mixture of competing phases rests on the fitted energy of Fe, with which that metal's compounds are usually off by 0.1 eV for each of its atoms, and seldom by over 0.3. Alloys and other metal-rich compounds of Fe are left out in r²SCAN+U, and one of them might lower the mixture."]}, "run_times": {"this_property": ["Drawing of randomly displaced supercells: 1 s on 4 vCPUs (AMD EPYC).", "r²SCAN+U single point, 64 runs (spin-polarised): from 13 s (24 atoms, 18 k-points) to 71 s (40 atoms, 36 k-points) on 16 vCPUs, summing to 25 min.", "r²SCAN+U single point, 10 runs (spin-polarised): from 25 s (24 atoms, 12 k-points) to 36 s (32 atoms, 9 k-points) on 4 vCPUs (AMD EPYC), summing to 4.9 min.", "PBEsol+U single point, 6 runs (8 atoms, spin-polarised): from 6 s (5×5×5 k-mesh) to 13 s (8×8×8 k-mesh) on 4 vCPUs (AMD EPYC), summing to 49 s.", "PBEsol+U search for the lowest filling of the orbitals, 2 runs (8 atoms, 3×3×3 k-mesh, spin-polarised, light settings): 3 to 4 s each on 4 vCPUs (AMD EPYC).", "PBEsol+U relaxation (8 atoms, 192 k-points, spin-polarised, 5 steps): 16 s on 4 vCPUs (AMD EPYC).", "PBEsol+U single point with band energies, 2 runs (8 atoms, 7×7×7 k-mesh, spin-polarised): 10 s (bands at 15 k-points) and 19 s (bands at 107 k-points) on 4 vCPUs (AMD EPYC).", "PBEsol+U DFPT permittivity and Born charges with their ground state (8 atoms, 192 k-points, 8×8×8 k-mesh for the field's response in a reduced basis, 768-point k-mesh for the sum of the electric susceptibility, spin-polarised): 2.0 min on 16 vCPUs (AMD EPYC).", "phono3py and FourPhonon, phonon Boltzmann transport with three-phonon scattering and randomly sampled four-phonon processes, after a fit of force constants to given forces (4 atoms, 3,825 three-phonon q-points): 3.2 min on 16 vCPUs (AMD EPYC).", "Together these used 8.5 vCPU-hours."]}}